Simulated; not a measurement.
{"formula": "RbGaH2", "space_group": "Pnma", "property": "infrared spectrum", "method": {"name": "r²SCAN, from the harmonic vibrations at Γ and the Born charges", "program": "dft", "known_error": "In our tests of r²SCAN on 200 measured infrared and Raman lines of 41 crystals, half of the frequencies were within 1.6% and nine in ten within 7%, soft ones worst, but no intensity was compared with a measurement."}, "notes": ["By symmetry, the optical modes are 8Ag + 4B1g + 8B2g + 4B3g, seen in Raman spectra alone; 7B1u + 3B2u + 7B3u, seen in infrared spectra alone; and 4Au, seen in neither.", "Only a few kinds of bond are examined in naming a mode's motion, so it may also stretch others.", "The lines are at their harmonic, transverse frequencies. Stability away from Γ wasn't calculated. Intensities are areas, averaged over directions and for a mole of the formula as it's written. A relative one has the largest as 100, and is null where symmetry forbids the line. Brackets give the direction of the field that is absorbed. Only the main shares of the kinetic energy are given.", "The remaining notes are on the crystal's structure and ground state.", "The gap in r²SCAN is typically 20 to 30% too narrow, by our tests."], "values": {"infrared_active_lines": 17, "strongest_line_cm-1": 1476, "its_intensity_km_per_mol": 1388, "total_intensity_km_per_mol": 4440, "highest_polar_longitudinal_frequency_cm-1": 1598, "lines": [{"frequency_cm-1": 47, "symmetry": "B3u (∥ a)", "relative_intensity": 0, "raman_active": false, "kinetic_energy": "Rb 71%, Ga 29%"}, {"frequency_cm-1": 47, "symmetry": "Au", "relative_intensity": null, "raman_active": false, "kinetic_energy": "Rb 62%, Ga 37%"}, {"frequency_cm-1": 56, "symmetry": "B1u (∥ c)", "relative_intensity": 0, "raman_active": false, "kinetic_energy": "Ga 62%, Rb 37%", "motion": "shifts GaH₂ groups"}, {"frequency_cm-1": 57, "symmetry": "Ag", "relative_intensity": null, "raman_active": true, "kinetic_energy": "Rb 99%"}, {"frequency_cm-1": 63, "symmetry": "B3g", "relative_intensity": null, "raman_active": true, "kinetic_energy": "Rb 100%"}, {"frequency_cm-1": 65, "symmetry": "B1g", "relative_intensity": null, "raman_active": true, "kinetic_energy": "Rb 99%"}, {"frequency_cm-1": 76, "symmetry": "Au", "relative_intensity": null, "raman_active": false, "kinetic_energy": "Ga 62%, Rb 38%", "motion": "shifts GaH₂ groups"}, {"frequency_cm-1": 78, "symmetry": "Ag", "relative_intensity": null, "raman_active": true, "kinetic_energy": "Rb 99%"}, {"frequency_cm-1": 78, "symmetry": "B2g", "relative_intensity": null, "raman_active": true, "kinetic_energy": "Rb 98%"}, {"frequency_cm-1": 80, "symmetry": "B1u (∥ c)", "relative_intensity": 0, "raman_active": false, "kinetic_energy": "Ga 50%, Rb 49%"}, {"frequency_cm-1": 85, "symmetry": "B2u (∥ b)", "relative_intensity": 0, "raman_active": false, "kinetic_energy": "Ga 54%, Rb 45%"}, {"frequency_cm-1": 86, "symmetry": "B3u (∥ a)", "relative_intensity": 0, "raman_active": false, "kinetic_energy": "Ga 81%, Rb 17%", "motion": "shifts GaH₂ groups"}, {"frequency_cm-1": 95, "symmetry": "B2g", "relative_intensity": null, "raman_active": true, "kinetic_energy": "Rb 99%"}, {"frequency_cm-1": 100, "symmetry": "B3u (∥ a)", "relative_intensity": 2, "raman_active": false, "kinetic_energy": "Rb 57%, Ga 42%"}, {"frequency_cm-1": 109, "symmetry": "B1u (∥ c)", "relative_intensity": 1, "raman_active": false, "kinetic_energy": "Rb 59%, Ga 39%"}, {"frequency_cm-1": 141, "symmetry": "B2g", "relative_intensity": null, "raman_active": true, "kinetic_energy": "Ga 92%", "motion": "shifts GaH₂ groups"}, {"frequency_cm-1": 142, "symmetry": "Ag", "relative_intensity": null, "raman_active": true, "kinetic_energy": "Ga 93%", "motion": "shifts GaH₂ groups"}, {"frequency_cm-1": 199, "symmetry": "Ag", "relative_intensity": null, "raman_active": true, "kinetic_energy": "Ga 98%", "motion": "shifts GaH₂ groups"}, {"frequency_cm-1": 199, "symmetry": "B2g", "relative_intensity": null, "raman_active": true, "kinetic_energy": "Ga 98%", "motion": "shifts GaH₂ groups"}, {"frequency_cm-1": 247, "symmetry": "B3g", "relative_intensity": null, "raman_active": true, "kinetic_energy": "Ga 98%", "motion": "shifts GaH₂ groups"}, {"frequency_cm-1": 248, "symmetry": "B1g", "relative_intensity": null, "raman_active": true, "kinetic_energy": "Ga 98%", "motion": "shifts GaH₂ groups"}, {"frequency_cm-1": 396, "symmetry": "B1u (∥ c)", "relative_intensity": 10, "raman_active": false, "kinetic_energy": "H 100%", "motion": "turns GaH₂ groups"}, {"frequency_cm-1": 398, "symmetry": "B3u (∥ a)", "relative_intensity": 3, "raman_active": false, "kinetic_energy": "H 100%", "motion": "turns GaH₂ groups"}, {"frequency_cm-1": 456, "symmetry": "Ag", "relative_intensity": null, "raman_active": true, "kinetic_energy": "H 95%", "motion": "turns GaH₂ groups"}, {"frequency_cm-1": 464, "symmetry": "B2g", "relative_intensity": null, "raman_active": true, "kinetic_energy": "H 94%", "motion": "turns GaH₂ groups"}, {"frequency_cm-1": 518, "symmetry": "B2u (∥ b)", "relative_intensity": 59, "raman_active": false, "kinetic_energy": "H 99%", "motion": "turns GaH₂ groups"}, {"frequency_cm-1": 524, "symmetry": "Au", "relative_intensity": null, "raman_active": false, "kinetic_energy": "H 99%", "motion": "turns GaH₂ groups"}, {"frequency_cm-1": 539, "symmetry": "B2u (∥ b)", "relative_intensity": 10, "raman_active": false, "kinetic_energy": "H 100%", "motion": "turns GaH₂ groups"}, {"frequency_cm-1": 543, "symmetry": "Au", "relative_intensity": null, "raman_active": false, "kinetic_energy": "H 99%", "motion": "turns GaH₂ groups"}, {"frequency_cm-1": 685, "symmetry": "B1g", "relative_intensity": null, "raman_active": true, "kinetic_energy": "H 99%", "motion": "turns GaH₂ groups"}, {"frequency_cm-1": 687, "symmetry": "B3g", "relative_intensity": null, "raman_active": true, "kinetic_energy": "H 99%", "motion": "turns GaH₂ groups"}, {"frequency_cm-1": 704, "symmetry": "B1g", "relative_intensity": null, "raman_active": true, "kinetic_energy": "H 99%", "motion": "turns GaH₂ groups"}, {"frequency_cm-1": 706, "symmetry": "B3g", "relative_intensity": null, "raman_active": true, "kinetic_energy": "H 99%", "motion": "turns GaH₂ groups"}, {"frequency_cm-1": 802, "symmetry": "B3u (∥ a)", "relative_intensity": 28, "raman_active": false, "kinetic_energy": "H 98%", "motion": "bends GaH₂ groups"}, {"frequency_cm-1": 802, "symmetry": "Ag", "relative_intensity": null, "raman_active": true, "kinetic_energy": "H 99%", "motion": "bends GaH₂ groups"}, {"frequency_cm-1": 804, "symmetry": "B1u (∥ c)", "relative_intensity": 11, "raman_active": false, "kinetic_energy": "H 98%", "motion": "bends GaH₂ groups"}, {"frequency_cm-1": 823, "symmetry": "B2g", "relative_intensity": null, "raman_active": true, "kinetic_energy": "H 99%", "motion": "bends GaH₂ groups"}, {"frequency_cm-1": 1472, "symmetry": "B1u (∥ c)", "relative_intensity": 28, "raman_active": false, "kinetic_energy": "H 99%", "motion": "stretches Ga–H"}, {"frequency_cm-1": 1476, "symmetry": "B3u (∥ a)", "relative_intensity": 100, "raman_active": false, "kinetic_energy": "H 99%", "motion": "stretches Ga–H"}, {"frequency_cm-1": 1509, "symmetry": "Ag", "relative_intensity": null, "raman_active": true, "kinetic_energy": "H 99%", "motion": "stretches Ga–H antisymmetrically"}, {"frequency_cm-1": 1528, "symmetry": "B1u (∥ c)", "relative_intensity": 65, "raman_active": false, "kinetic_energy": "H 99%", "motion": "stretches Ga–H"}, {"frequency_cm-1": 1538, "symmetry": "B2g", "relative_intensity": null, "raman_active": true, "kinetic_energy": "H 99%", "motion": "stretches Ga–H"}, {"frequency_cm-1": 1561, "symmetry": "B3u (∥ a)", "relative_intensity": 0, "raman_active": false, "kinetic_energy": "H 99%", "motion": "stretches Ga–H"}, {"frequency_cm-1": 1586, "symmetry": "Ag", "relative_intensity": null, "raman_active": true, "kinetic_energy": "H 99%", "motion": "stretches Ga–H symmetrically"}, {"frequency_cm-1": 1593, "symmetry": "B2g", "relative_intensity": null, "raman_active": true, "kinetic_energy": "H 99%", "motion": "stretches Ga–H"}]}, "structure": {"cell": {"a": 7.464, "b": 4.488, "c": 9.462}, "sites": [["Rb", "4c", 0.1235, 0.25, 0.1746], ["Ga", "4c", 0.0629, 0.25, 0.5342], ["H", "4c", 0.1003, 0.25, 0.7057], ["H", "4c", 0.2757, 0.25, 0.4821]], "relaxed_in": "r²SCAN", "starting_structure": "a measured one, of the deuterated compound, from the Crystallography Open Database"}, "ground_state": {"method": "r²SCAN", "program": "dft", "energy_above_hull_meV_per_atom": 0, "magnetic_order": "none"}, "notes_on_the_results": {"notes": ["The Born charges, as means over directions and each element's atoms, are 1.11 for Rb, 0.51 for Ga and −0.81 for H. A line's dipole needn't follow from the mean Born charges, since their principal values run from 0.93 to 1.45 for Rb and from −1.29 to −0.48 for H."]}, "run_times": {"this_property": ["r²SCAN DFPT Γ-point phonons, permittivity and Born charges with their ground state (16 atoms, 54 k-points, 588-point k-mesh for the density and further k-points of its own for the field's response): 2.6 min on 16 vCPUs (AMD EPYC)."]}}